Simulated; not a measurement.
{"formula": "TaN", "space_group": "P-6m2", "property": "dilute substitutional solute", "of": {"solute": "Si"}, "method": {"name": "r²SCAN supercell, relaxed in a fixed cell and corrected for its strain", "program": "dft", "known_error": "In pure non-magnetic metals, plain r²SCAN missed 22 measured heats of solution by 0.13 eV on average and up to 0.5, 32 changes of volume by 0.6 Å³ and up to 3.8, with transition metals' the worst, and 18 bindings with a vacancy by 0.07 eV and up to 0.2, and all three heats at saturation were 0.3 to 0.7 eV too high; no compound was checked."}, "notes": ["One atom of Si took the place of one of Ta or N in a supercell of 64 atoms that repeats every 9.7 Å, and the atoms were relaxed in the fixed cell. Each of two unlike sites was calculated.", "The values leave out spin–orbit coupling.", "The remaining notes are on the crystal's structure and ground state.", "A real form can lie above another if it is made at high pressure or temperature. DFT can also misrank two forms, as r²SCAN puts rutile above anatase, and hcp Co above bcc."], "caution": "Some of these results are doubtful; see the notes after them.", "structure": {"cell": {"a": 2.936, "c": 2.885}, "sites": [["Ta", "1a", 0, 0, 0], ["N", "1d", "1/3", "2/3", 0.5]], "relaxed_in": "r²SCAN", "starting_structure": "a measured one from the Crystallography Open Database"}, "values": {"replaces": "Ta", "heat_of_solution_from_its_element_eV": 2.77, "chemical_potential_of_the_replaced_atom_for_that_heat_from_its_element_eV": -1.59, "heat_of_solution_at_saturation_eV": 4.05, "change_of_volume_Å3_per_solute_atom": -1.2}, "ground_state": {"method": "r²SCAN", "program": "dft", "energy_above_hull_meV_per_atom": 22, "magnetic_order": "none"}, "notes_on_the_results": {"notes": ["Its heat of solution on Ta is 2.77 eV, counted from Si (space group Fd-3m). That is for the growth of the host that favours the solute most, with a chemical potential, counted from the element at 0 K, of −1.59 eV for Ta, in equilibrium with solid Ta₃N₅ from the Materials Project. The heat would be 3.99 eV on N, in the growth that favours each. So those differences needn't be site preferences. The Si prefers the site of Ta to that of N by 2.37 eV where the host is grown poorest in Ta, and the site of Ta to that of N by 0.06 eV where it is poorest in N. At saturation the heat on Ta is 4.05 eV, with chemical potentials, counted from the elements at 0 K, of −0.48 eV for Si and −0.78 eV for Ta, in equilibrium with solid Si₃N₄ from the Materials Project and solid Ta₅Si₃ from the Materials Project. The higher the heat at saturation, the less dissolves.", "With the Si on Ta, relaxing moves the nearest atoms: 6 N by 0.08 Å outwards on average. The Si ends 0.36 Å off the site, and as nearest neighbours has 6 N at 2.03 to 2.61 Å and 1 Ta at 2.59 Å. By the cell's stress and the host's bulk modulus, each atom of Si would shrink the crystal by 1.2 Å³, or 11% of a mean atom's volume. This state has no moments, and no run started with one on the solute.", "On N the Si would change the volume by +12.2 Å³, and has 6 Ta at 2.34 Å.", "No site between the atoms was calculated. Each cell was relaxed again after the Si had been pushed 0.3 Å off its place, so that no symmetry could hold it. That lowered the cell's energy by 0.10 eV for the lone Si on Ta, and the results above are for that form. A lower form may still have been missed. Zero-point motion and the entropy of vibrations are left out.", "The remaining notes are on the crystal's structure and ground state.", "The crystal lies 22 meV per atom above another structure of this formula, a measured one (COD 2106407) in space group P-62m."]}, "run_times": {"this_property": ["Choice of a supercell: 3 s on 16 vCPUs (Intel Xeon).", "r²SCAN single point, 4 runs: from 11 s (2 atoms, 6,912 k-points) to 12 min (64 atoms, 3×3×3 k-mesh, spin-polarised) on 4 vCPUs (Intel Xeon), summing to 12 min.", "r²SCAN single point, 5 runs (64 atoms): from 52 s (3×3×3 k-mesh, spin-polarised) to 12 min (6×6×6 k-mesh) on 16 vCPUs, summing to 19 min.", "r²SCAN relaxation in a fixed cell, 7 runs (64 atoms, 3×3×3 k-mesh): from 35 s (4 steps) to 1.7 min (5 steps) on 16 vCPUs, summing to 6.8 min.", "Together these used 7.6 vCPU-hours.", "Its runs, timed or not, include those on the perfect crystal, but not any shared ones behind its elements' energies and its competing phases."]}}